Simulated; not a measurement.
{"material": "Co(0001) on YAlO₃(100) (orthorhombic perovskite structure)", "family": "metal films on oxides and halides", "design": {"metal": "Co(0001)", "substrate": "YAlO3(100)"}, "interface": "Co(0001) on YAlO₃(100) (orthorhombic perovskite structure)", "metal_structure": "hcp", "model": "A clean film on a clean face, at 0 K. It is strained to a common cell with at least six of its atoms to a layer, and never to a smaller one or a multiple of that, even where the two lattices match, so it usually meets the face at many different sites. The work of adhesion is the work to part them, or twice the metal's surface energy if that is less. The contact angle follows from it by the Young–Dupré equation.", "method": "r²SCAN+rVV10 with PAW at 450 eV, in the DFT code. The learned potential PET-MAD searched for the face's reconstruction and the film's placing, and DFT relaxed the lowest that it found, with the ceramic's lower half held and the film's outer layers rigid. There is no dipole correction. Each material's crystal and surface energy, and an insulator's band edges, were calculated once beforehand, and aren't among this design's timed runs.", "check_against_measurements": {"summary": "The work of adhesion was compared with published wetting, mostly read at second hand (Harding 1970, Ogino 1973, Li 1992, Gladkikh 2015, and others). Nearly all is of liquid drops, whose works were divided by 0.78, the median ratio of the liquids' measured tensions to the calculated surface energies. On 46 pairs, changes were 0.73 J/m² off, against 0.84 for predicting none, but changes of substrate alone were no better than predicting none, and Fe, Co and Ni on silica came out about 1 J/m² too low. So the least change is supported only for a change of metal. A single contact angle, fitted to all pairs, does better, at 0.60. Pairs that reacted in the laboratory were left out, though some are allowed here, such as Ti on MgO. The angle was not scored, and the height and the barrier are unchecked. Three pairs that were found later, on Y₂O₃ and BaTiO₃, were missed by 0.4 to 0.6 J/m², and leave those figures nearly as they are. Only 16 of the listed crystals were compared, so the rest are unchecked, as are films of Sb, Bi and compounds.", "properties": {"work of adhesion": {"bar": "missed, with an error in a change of 0.73 J/m² where at most 0.45 was allowed, and 73% of signs right where 80% were needed", "least_change_taken_as_resolved": "0.8 J/m²"}}, "failed": {"a work of adhesion's change between two substrates": "an error in a change of 0.68 J/m², against a bar of 0.45 and 0.60 for predicting no change"}}, "known_limit": "The work to part is the strained film's, while the metal's surface energy is the unstrained one. The contact angle, the cap on the work of adhesion and any interface energy therefore mix the two, and may be biased where the strain changes the film's area by over 5%, as it does in this cell. The size of that bias wasn't calculated.", "warnings": ["The pair was screened for reactions by a potential with no spin, which can miss this metal's."], "work_of_adhesion_J_per_m2": 1.38, "work_to_part_J_per_m2": 1.38, "work_to_part_before_sides_relax_J_per_m2": 1.72, "work_to_part_by_PET_MAD_J_per_m2": 1.47, "given_back_as_sides_relax_J_per_m2": {"film": 0.12, "ceramic": 0.21}, "contact_angle_degrees": 117, "metal_surface_energy_J_per_m2": 2.55, "ceramic_surface_energy_mean_of_both_faces_J_per_m2": 1.93, "first_layer_above_highest_ceramic_atom_angstrom": 1.84, "first_layer_to_nearest_ceramic_atom": {"Co–O": {"least_angstrom": 1.99, "mean_angstrom": 2.59, "film_atoms": 20, "film_atoms_near_the_least": 8, "near_means_within_angstrom": 0.35}, "Co–Y": {"least_angstrom": 2.8, "mean_angstrom": 3.34, "film_atoms": 20, "film_atoms_near_the_least": 6, "near_means_within_angstrom": 0.35}, "Co–Al": {"least_angstrom": 2.88, "mean_angstrom": 3.49, "film_atoms": 20, "film_atoms_near_the_least": 3, "near_means_within_angstrom": 0.35}}, "in_the_top_angstrom_of_a_cell_of_the_bare_face": "4 O, 1 Y and 2 Al", "area_angstrom2": 114.2, "film_principal_strains": [0.0486, 0.0348], "angle_as_laid_between_film_shortest_in_plane_bond_and_face_shortest_repeat_degrees": 0.0, "k_mesh": [5, 1, 1], "electron_barrier_with_HSE06_edges_eV": 3.21, "ceramic_HSE06_gap_on_its_mesh_eV": 7.38, "barrier_range_over_the_middle_atoms_eV": 0.25, "barrier_definition": "The bulk's HSE06 conduction edge, lined up on the electrostatic potential at the slab's middle atoms, less the slab's r²SCAN+rVV10 Fermi level. The range is the span of those atoms' line-ups. That span is between single sites of a thin, relaxed slab, and isn't the mean's error. In 173 test designs the innermost atoms alone moved the mean by at most about 0.25 eV.", "bulk_HSE06_and_r2SCAN_edges_seconds_on_16_CPUs": 37, "crystals": ["YAlO₃ is indexed in Pnma, with a = 5.310 Å, b = 7.362 Å, c = 5.168 Å, as DFT relaxed it. It started from the Materials Project's entry mp-3792, which PET-MAD relaxed first."], "structure_relaxed_by_PET_MAD": {"cell_angstrom": [[0.0, 5.168, 0.0], [-22.086, 0.0, 0.0], [0.0, 0.0, 28.407]], "elements": ["O", "O", "O", "O", "O", "O", "Y", "Y", "Y", "O", "O", "O", "Al", "Al", "Al", "Al", "Al", "Al", "O", "O", "O", "Y", "Y", "Y", "O", "O", "O", "O", "O", "O", "O", "O", "O", "O", "O", "O", "Y", "Y", "Y", "O", "O", "O", "Al", "Al", "Al", "Al", "Al", "Al", "O", "O", "O", "Y", "Y", "Y", "O", "O", "O", "O", "O", "O", "O", "O", "O", "O", "O", "O", "Y", "Y", "Y", "O", "O", "O", "Al", "Al", "Al", "Al", "Al", "Al", "O", "O", "O", "Y", "Y", "Y", "O", "O", "O", "O", "O", "O", "O", "O", "O", "O", "O", "O", "Y", "Y", "Y", "O", "O", "O", "Al", "Al", "Al", "Al", "Al", "Al", "O", "O", "O", "Y", "Y", "Y", "O", "O", "O", "O", "O", "O", "Co", "Co", "Co", "Co", "Co", "Co", "Co", "Co", "Co", "Co", "Co", "Co", "Co", "Co", "Co", "Co", "Co", "Co", "Co", "Co", "Co", "Co", "Co", "Co", "Co", "Co", "Co", "Co", "Co", "Co", "Co", "Co", "Co", "Co", "Co", "Co", "Co", "Co", "Co", "Co", "Co", "Co", "Co", "Co", "Co", "Co", "Co", "Co", "Co", "Co", "Co", "Co", "Co", "Co", "Co", "Co", "Co", "Co", "Co", "Co", "Co", "Co", "Co", "Co", "Co", "Co", "Co", "Co", "Co", "Co", "Co", "Co", "Co", "Co", "Co", "Co", "Co", "Co", "Co", "Co"], "positions_angstrom": [[-7.246, 1.644, 5.5], [-14.608, 1.644, 5.5], [-21.97, 1.644, 5.5], [-3.8, 1.644, 5.5], [-11.162, 1.644, 5.5], [-18.524, 1.644, 5.5], [-1.842, 2.442, 6.146], [-9.204, 2.442, 6.146], [-16.566, 2.442, 6.146], [-5.522, 4.74, 6.19], [-12.885, 4.74, 6.19], [-20.247, 4.74, 6.19], [-21.984, 0.127, 6.499], [-7.26, 0.127, 6.499], [-14.622, 0.127, 6.499], [-3.785, 0.127, 6.499], [-11.147, 0.127, 6.499], [-18.509, 0.127, 6.499], [-1.841, 0.217, 6.425], [-9.203, 0.217, 6.425], [-16.566, 0.217, 6.425], [-5.522, 2.555, 6.552], [-12.885, 2.555, 6.552], [-20.247, 2.555, 6.552], [-3.39, 3.669, 7.439], [-10.752, 3.669, 7.439], [-18.114, 3.669, 7.439], [-0.292, 3.669, 7.439], [-7.655, 3.669, 7.439], [-15.017, 3.669, 7.439], [-4.002, 1.036, 8.054], [-11.364, 1.036, 8.054], [-18.726, 1.036, 8.054], [-7.042, 1.036, 8.054], [-14.404, 1.036, 8.054], [-21.766, 1.036, 8.054], [-1.841, 5.053, 8.748], [-9.203, 5.053, 8.748], [-16.565, 5.053, 8.748], [-5.522, 3.032, 8.93], [-12.884, 3.032, 8.93], [-20.246, 3.032, 8.93], [-22.054, 2.597, 9.038], [-7.33, 2.597, 9.038], [-14.692, 2.597, 9.038], [-3.714, 2.597, 9.038], [-11.076, 2.597, 9.038], [-18.438, 2.597, 9.038], [-1.841, 2.172, 9.087], [-9.203, 2.172, 9.087], [-16.565, 2.172, 9.087], [-5.522, 0.053, 9.427], [-12.884, 0.053, 9.427], [-20.246, 0.053, 9.427], [-0.323, 4.102, 10.169], [-7.685, 4.102, 10.169], [-15.048, 4.102, 10.169], [-3.358, 4.102, 10.169], [-10.72, 4.102, 10.169], [-18.082, 4.102, 10.169], [-7.053, 1.527, 10.677], [-14.407, 1.528, 10.687], [-21.78, 1.528, 10.682], [-3.989, 1.527, 10.682], [-11.36, 1.528, 10.69], [-18.717, 1.528, 10.675], [-1.84, 2.644, 11.38], [-9.21, 2.63, 11.394], [-16.56, 2.631, 11.388], [-5.516, 4.754, 11.684], [-12.884, 4.737, 11.674], [-20.251, 4.753, 11.679], [-0.022, -0.0, 11.778], [-7.387, -0.004, 11.757], [-14.738, -0.013, 11.762], [-3.656, -0.002, 11.777], [-11.03, -0.015, 11.766], [-18.383, -0.003, 11.754], [-1.84, 0.446, 11.915], [-9.216, 0.424, 11.879], [-16.553, 0.427, 11.872], [-5.517, 2.509, 12.042], [-12.885, 2.499, 12.064], [-20.251, 2.509, 12.042], [-3.345, 3.613, 12.808], [-10.73, 3.613, 12.838], [-18.076, 3.614, 12.766], [-0.335, 3.615, 12.808], [-7.69, 3.615, 12.775], [-15.043, 3.614, 12.833], [-3.959, 1.066, 13.412], [-11.351, 1.018, 13.418], [-18.684, 1.038, 13.378], [-7.087, 1.032, 13.385], [-14.42, 1.02, 13.416], [-21.803, 1.07, 13.412], [-1.839, 5.154, 14.223], [-9.223, 5.118, 14.17], [-16.545, 5.125, 14.159], [-5.561, 2.891, 14.295], [-12.888, 2.899, 14.308], [-20.2, 2.897, 14.3], [-0.028, 2.646, 14.386], [-7.449, 2.62, 14.32], [-14.781, 2.589, 14.397], [-3.647, 2.64, 14.387], [-10.992, 2.582, 14.404], [-18.315, 2.628, 14.309], [-1.837, 2.228, 14.725], [-9.202, 2.132, 14.505], [-16.568, 2.127, 14.512], [-5.556, 5.136, 14.755], [-12.885, 5.103, 14.756], [-20.203, 5.147, 14.769], [-0.114, 4.214, 15.304], [-7.627, 4.127, 15.344], [-14.963, 4.119, 15.485], [-3.561, 4.204, 15.31], [-10.833, 4.12, 15.494], [-18.132, 4.14, 15.316], [-1.877, 0.256, 17.314], [-1.88, 2.622, 17.041], [-4.087, 1.511, 17.194], [-6.24, 0.366, 17.324], [-3.983, 4.118, 17.137], [-6.24, 2.747, 17.17], [-8.405, 1.526, 17.134], [-10.739, 0.252, 17.025], [-8.265, 4.167, 17.123], [-10.796, 2.898, 17.07], [-12.896, 1.555, 17.162], [-15.02, 0.253, 17.037], [-12.924, 4.165, 17.399], [-15.032, 2.917, 17.08], [-17.411, 1.598, 17.119], [-19.603, 0.358, 17.355], [-17.553, 4.176, 17.105], [-19.599, 2.783, 17.173], [-21.74, 1.537, 17.194], [-21.83, 4.104, 17.139], [-1.149, 1.582, 19.032], [-1.159, 4.044, 19.019], [-3.304, 2.836, 18.998], [-5.535, 1.618, 19.062], [-3.393, 0.243, 19.046], [-5.515, 4.104, 19.021], [-7.76, 2.856, 19.009], [-10.01, 1.571, 18.907], [-7.836, 0.296, 19.028], [-9.924, 4.152, 18.975], [-12.118, 2.806, 19.051], [-14.444, 1.561, 18.938], [-12.124, 0.331, 19.04], [-14.475, 4.157, 19.063], [-16.585, 2.881, 18.953], [-18.739, 1.634, 19.041], [-16.607, 0.274, 18.948], [-18.815, 4.12, 19.044], [-21.029, 2.842, 19.017], [-21.115, 0.232, 19.049], [-1.872, 0.27, 20.903], [-1.872, 2.854, 20.903], [-4.081, 1.562, 20.903], [-6.29, 0.27, 20.903], [-4.081, 4.146, 20.903], [-6.29, 2.854, 20.903], [-8.498, 1.562, 20.903], [-10.707, 0.27, 20.903], [-8.498, 4.146, 20.903], [-10.707, 2.854, 20.903], [-12.915, 1.562, 20.903], [-15.124, 0.27, 20.903], [-12.915, 4.146, 20.903], [-15.124, 2.854, 20.903], [-17.333, 1.562, 20.903], [-19.541, 0.27, 20.903], [-17.333, 4.146, 20.903], [-19.541, 2.854, 20.903], [-21.75, 1.562, 20.903], [-21.75, 4.146, 20.903], [-1.136, 1.562, 22.907], [-1.136, 4.146, 22.907], [-3.345, 2.854, 22.907], [-5.553, 1.562, 22.907], [-3.345, 0.27, 22.907], [-5.553, 4.146, 22.907], [-7.762, 2.854, 22.907], [-9.97, 1.562, 22.907], [-7.762, 0.27, 22.907], [-9.97, 4.146, 22.907], [-12.179, 2.854, 22.907], [-14.388, 1.562, 22.907], [-12.179, 0.27, 22.907], [-14.388, 4.146, 22.907], [-16.596, 2.854, 22.907], [-18.805, 1.562, 22.907], [-16.596, 0.27, 22.907], [-18.805, 4.146, 22.907], [-21.014, 2.854, 22.907], [-21.014, 0.27, 22.907]]}, "structure_relaxed_by_DFT": {"cell_angstrom": [[0.0, 5.168, 0.0], [-22.086, 0.0, 0.0], [0.0, 0.0, 28.407]], "elements": ["O", "O", "O", "O", "O", "O", "Y", "Y", "Y", "O", "O", "O", "Al", "Al", "Al", "Al", "Al", "Al", "O", "O", "O", "Y", "Y", "Y", "O", "O", "O", "O", "O", "O", "O", "O", "O", "O", "O", "O", "Y", "Y", "Y", "O", "O", "O", "Al", "Al", "Al", "Al", "Al", "Al", "O", "O", "O", "Y", "Y", "Y", "O", "O", "O", "O", "O", "O", "O", "O", "O", "O", "O", "O", "Y", "Y", "Y", "O", "O", "O", "Al", "Al", "Al", "Al", "Al", "Al", "O", "O", "O", "Y", "Y", "Y", "O", "O", "O", "O", "O", "O", "O", "O", "O", "O", "O", "O", "Y", "Y", "Y", "O", "O", "O", "Al", "Al", "Al", "Al", "Al", "Al", "O", "O", "O", "Y", "Y", "Y", "O", "O", "O", "O", "O", "O", "Co", "Co", "Co", "Co", "Co", "Co", "Co", "Co", "Co", "Co", "Co", "Co", "Co", "Co", "Co", "Co", "Co", "Co", "Co", "Co", "Co", "Co", "Co", "Co", "Co", "Co", "Co", "Co", "Co", "Co", "Co", "Co", "Co", "Co", "Co", "Co", "Co", "Co", "Co", "Co", "Co", "Co", "Co", "Co", "Co", "Co", "Co", "Co", "Co", "Co", "Co", "Co", "Co", "Co", "Co", "Co", "Co", "Co", "Co", "Co", "Co", "Co", "Co", "Co", "Co", "Co", "Co", "Co", "Co", "Co", "Co", "Co", "Co", "Co", "Co", "Co", "Co", "Co", "Co", "Co"], "positions_angstrom": [[-7.246, 1.644, 5.5], [-14.608, 1.644, 5.5], [-21.97, 1.644, 5.5], [-3.8, 1.644, 5.5], [-11.162, 1.644, 5.5], [-18.524, 1.644, 5.5], [-1.842, 2.442, 6.146], [-9.204, 2.442, 6.146], [-16.566, 2.442, 6.146], [-5.522, 4.74, 6.19], [-12.885, 4.74, 6.19], [-20.247, 4.74, 6.19], [-21.984, 0.127, 6.499], [-7.26, 0.127, 6.499], [-14.622, 0.127, 6.499], [-3.785, 0.127, 6.499], [-11.147, 0.127, 6.499], [-18.509, 0.127, 6.499], [-1.841, 0.217, 6.425], [-9.203, 0.217, 6.425], [-16.566, 0.217, 6.425], [-5.522, 2.555, 6.552], [-12.885, 2.555, 6.552], [-20.247, 2.555, 6.552], [-3.39, 3.669, 7.439], [-10.752, 3.669, 7.439], [-18.114, 3.669, 7.439], [-0.292, 3.669, 7.439], [-7.655, 3.669, 7.439], [-15.017, 3.669, 7.439], [-4.002, 1.036, 8.054], [-11.364, 1.036, 8.054], [-18.726, 1.036, 8.054], [-7.042, 1.036, 8.054], [-14.404, 1.036, 8.054], [-21.766, 1.036, 8.054], [-1.841, 5.053, 8.748], [-9.203, 5.053, 8.748], [-16.565, 5.053, 8.748], [-5.522, 3.032, 8.93], [-12.884, 3.032, 8.93], [-20.246, 3.032, 8.93], [-22.054, 2.597, 9.038], [-7.33, 2.597, 9.038], [-14.692, 2.597, 9.038], [-3.714, 2.597, 9.038], [-11.076, 2.597, 9.038], [-18.438, 2.597, 9.038], [-1.841, 2.172, 9.087], [-9.203, 2.172, 9.087], [-16.565, 2.172, 9.087], [-5.522, 0.053, 9.427], [-12.884, 0.053, 9.427], [-20.246, 0.053, 9.427], [-0.323, 4.102, 10.169], [-7.685, 4.102, 10.169], [-15.048, 4.102, 10.169], [-3.358, 4.102, 10.169], [-10.72, 4.102, 10.169], [-18.082, 4.102, 10.169], [-7.058, 1.527, 10.661], [-14.417, 1.527, 10.683], [-21.772, 1.528, 10.656], [-3.998, 1.529, 10.656], [-11.363, 1.527, 10.676], [-18.711, 1.529, 10.672], [-1.846, 2.645, 11.378], [-9.21, 2.631, 11.391], [-16.564, 2.633, 11.401], [-5.524, 4.759, 11.662], [-12.889, 4.743, 11.675], [-20.247, 4.761, 11.674], [-0.027, 0.012, 11.75], [-7.388, 0.003, 11.755], [-14.747, -0.006, 11.78], [-3.67, 0.011, 11.751], [-11.03, -0.006, 11.77], [-18.383, 0.003, 11.77], [-1.848, 0.449, 11.855], [-9.213, 0.43, 11.869], [-16.563, 0.431, 11.891], [-5.527, 2.508, 12.027], [-12.887, 2.499, 12.065], [-20.251, 2.511, 12.031], [-3.367, 3.632, 12.745], [-10.727, 3.618, 12.802], [-18.086, 3.63, 12.8], [-0.33, 3.637, 12.748], [-7.682, 3.619, 12.753], [-15.051, 3.614, 12.811], [-3.987, 1.068, 13.373], [-11.358, 1.027, 13.404], [-18.71, 1.035, 13.391], [-7.064, 1.035, 13.371], [-14.426, 1.023, 13.421], [-21.802, 1.075, 13.366], [-1.86, 5.172, 14.158], [-9.205, 5.122, 14.185], [-16.584, 5.115, 14.224], [-5.538, 2.89, 14.282], [-12.882, 2.901, 14.311], [-20.256, 2.9, 14.27], [-0.09, 2.683, 14.292], [-7.443, 2.637, 14.28], [-14.8, 2.62, 14.356], [-3.619, 2.68, 14.288], [-10.967, 2.622, 14.348], [-18.352, 2.626, 14.328], [-1.853, 2.189, 14.519], [-9.189, 2.13, 14.479], [-16.588, 2.139, 14.514], [-5.534, 5.105, 14.725], [-12.882, 5.108, 14.756], [-20.279, 5.113, 14.691], [-0.19, 4.205, 15.283], [-7.58, 4.11, 15.336], [-14.923, 4.113, 15.444], [-3.526, 4.197, 15.276], [-10.818, 4.11, 15.438], [-18.254, 4.091, 15.443], [-1.829, 0.244, 17.442], [-1.838, 2.722, 17.308], [-4.064, 1.525, 17.378], [-6.224, 0.363, 17.409], [-3.967, 4.143, 17.222], [-6.207, 2.836, 17.282], [-8.523, 1.59, 17.289], [-10.768, 0.219, 17.146], [-8.294, 4.176, 17.213], [-10.743, 2.873, 17.213], [-12.857, 1.54, 17.322], [-15.083, 0.243, 17.156], [-12.899, 4.087, 17.482], [-15.071, 2.872, 17.224], [-17.232, 1.581, 17.258], [-19.505, 0.374, 17.362], [-17.312, 4.16, 17.247], [-19.503, 2.791, 17.172], [-21.663, 1.533, 17.366], [-21.785, 4.122, 17.212], [-1.087, 1.545, 19.236], [-1.079, 4.085, 19.2], [-3.312, 2.863, 19.181], [-5.534, 1.597, 19.243], [-3.342, 0.233, 19.223], [-5.501, 4.136, 19.18], [-7.749, 2.853, 19.157], [-9.974, 1.55, 19.145], [-7.795, 0.266, 19.195], [-9.918, 4.143, 19.111], [-12.121, 2.827, 19.235], [-14.399, 1.563, 19.168], [-12.131, 0.263, 19.213], [-14.413, 4.17, 19.202], [-16.57, 2.872, 19.15], [-18.737, 1.607, 19.198], [-16.579, 0.273, 19.136], [-18.765, 4.131, 19.163], [-20.955, 2.868, 19.161], [-20.993, 0.19, 19.199], [-1.825, 0.267, 21.191], [-1.825, 2.851, 21.191], [-4.034, 1.559, 21.191], [-6.242, 0.267, 21.191], [-4.034, 4.143, 21.191], [-6.242, 2.851, 21.191], [-8.451, 1.559, 21.191], [-10.66, 0.267, 21.191], [-8.451, 4.143, 21.191], [-10.66, 2.851, 21.191], [-12.868, 1.559, 21.191], [-15.077, 0.267, 21.191], [-12.868, 4.143, 21.191], [-15.077, 2.851, 21.191], [-17.286, 1.559, 21.191], [-19.494, 0.267, 21.191], [-17.286, 4.143, 21.191], [-19.494, 2.851, 21.191], [-21.703, 1.559, 21.191], [-21.703, 4.143, 21.191], [-1.089, 1.559, 23.195], [-1.089, 4.143, 23.195], [-3.298, 2.851, 23.195], [-5.506, 1.559, 23.195], [-3.298, 0.267, 23.195], [-5.506, 4.143, 23.195], [-7.715, 2.851, 23.195], [-9.923, 1.559, 23.195], [-7.715, 0.267, 23.195], [-9.923, 4.143, 23.195], [-12.132, 2.851, 23.195], [-14.341, 1.559, 23.195], [-12.132, 0.267, 23.195], [-14.341, 4.143, 23.195], [-16.549, 2.851, 23.195], [-18.758, 1.559, 23.195], [-16.549, 0.267, 23.195], [-18.758, 4.143, 23.195], [-20.966, 2.851, 23.195], [-20.966, 0.267, 23.195]]}, "run_times": ["search of a film's placings with PET-MAD (200 atoms): 167 s on 16 vCPUs (AMD EPYC).", "r²SCAN+rVV10 relaxation of a slab (200 atoms): 896 s on 60 vCPUs (Intel Xeon).", "r²SCAN+rVV10 relaxation of a slab, 4 runs (80 to 120 atoms): 90 to 2,722 s each on 16 vCPUs (AMD EPYC).", "r²SCAN+rVV10 levels of a slab (200 atoms): 376 s on 60 vCPUs (Intel Xeon)."]}